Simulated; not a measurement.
{"formula": "V4CoRh4", "space_group": "I4/mmm", "property": "plasma frequency and Fermi velocity", "method": {"name": "r²SCAN", "program": "The DFT code and BoltzTraP2 26.3.1", "known_error": "In our tests on 28 metals, its plasma frequencies missed the measured ones by 13% in the median and were mostly too high, most of all in the magnets Fe and FeSn, at 1.7 and 2.6 times the measured."}, "notes": ["BoltzTraP2 interpolated the bands from 430 irreducible k-points. The sums over the Fermi surface are at 300 K, without spin–orbit coupling. The plasma frequency is Drude's, unscreened. All electrons are taken to have one mean free path λ, which isn't calculated. Correlations that make electrons heavier are left out.", "These are the figures of the magnetic order that is given, and can change much with that order.", "The remaining notes are on the crystal's structure and ground state.", "r²SCAN puts the magnetic metals Cr, Fe and Co too low in energy beside many of their compounds, so one that has been made can seem unstable, most of all where that element is among its competing phases.", "r²SCAN can give a metal moments that are too large, or that the real one lacks, and can choose the wrong order."], "caution": "The crystal's structure or ground state is in some doubt; see the notes after the results.", "values": {"plasma_frequency_eV": 3.08, "rms_fermi_velocity_1e5_m_per_s": 2.31, "resistivity_times_mean_free_path_1e-16_ohm_m2": 13.3, "lowest_plasma_frequency_eV": 2.82, "highest_plasma_frequency_eV": 3.54, "resistivity_times_mean_free_path_along_best_axis_1e-16_ohm_m2": 10.4, "resistivity_times_mean_free_path_along_worst_axis_1e-16_ohm_m2": 15.4, "spin_polarisation_of_current_percent": 24}, "structure": {"cell": {"a": 8.038, "c": 3.68}, "sites": [["V", "8i", 0.321, 0, 0], ["Co", "2a", 0, 0, 0], ["Rh", "8h", 0.3359, 0.3359, 0]], "relaxed_in": "r²SCAN", "starting_structure": "a calculated one from the Alexandria database"}, "ground_state": {"method": "r²SCAN", "program": "dft", "energy_above_hull_meV_per_atom": 104, "magnetic_order": "ferrimagnetic", "kind_of_order_is_decided_in_this_method": false}, "notes_on_the_results": {"notes": ["The plasma frequency is 2.82 eV in the ab plane and 3.54 along c, with a root mean square of 3.08.", "The resistivity times λ is 15.4 × 10⁻¹⁶ Ω m² in the ab plane and 10.4 along c, with a harmonic mean of 13.3.", "The mean plasma frequency is 2.42 eV for the majority spin and 1.90 eV for the minority spin, which add in squares. In these sums the two spins have 0.62 and 0.28 states per eV and atom, with root-mean-square velocities of 2.19 and 2.54 × 10⁵ m/s. With one relaxation time, the current's spin polarisation is 24%, in favour of the majority spin.", "The remaining notes are on the crystal's structure and ground state.", "The magnetic order is undecided, since the lowest states are too close to rank with confidence."]}, "run_times": {"this_property": ["r²SCAN single point with band energies, 5 runs (9 atoms, 1,280 k-points, spin-polarised): from 20 s (bands at 210 k-points) to 70 s (bands at 430 k-points) on 16 vCPUs, summing to 3.7 min.", "BoltzTraP2, band interpolation and Boltzmann transport, 3 runs (9 atoms, 19 bands): from 5 s (78 irreducible k-points) to 12 s (430 irreducible k-points) on 4 vCPUs (AMD EPYC), summing to 23 s.", "Together these used 61 vCPU-minutes."]}}